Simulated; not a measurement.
{"formula": "CoNi2", "space_group": "I4_1/amd", "property": "orbital make-up of the electronic states", "method": {"name": "r²SCAN, with Löwdin's projections of the states", "program": "our DFT code", "known_error": "In our tests on 61 crystals, our DFT code and VASP agreed within 0.05 eV on a centre and 1 point on a share nine times in ten, but another choice of orbitals often changes a share by 10 to 60% of itself, and typically moves a centre by 0.1 eV, or by 0.3 for an early metal's d and 0.7 for a metal's p."}, "notes": ["Our DFT code projects the states on free atoms' orbitals, made orthogonal by Löwdin's method, and our own script averages over energy, so counts and shares are approximate.", "A shell's centre is the mean energy of the middle 80% of its filled states, over all its element's atoms, and its marks are the means around their 10% and 90% points. Its count includes its share of the bonds, so a formally empty shell has one too.", "Energies are from the Fermi level, and states are counted down to −12 eV. A shell may have gaps between its marks, so its centre is a mean and needn't be a level. Weight in a distant band can pull a mark far out, and the centre too.", "Densities of states are of both spins, and are converged to about 5%, except beside narrow peaks and in dips. Those at the Fermi level are averaged over about 0.1 eV, so beside a steep edge they take in its tail.", "The rest of the states lies in shells that aren't named, such as most elements' outer s, or in no orbital, as between the atoms. Most metals' empty p shells aren't projected on, so their neighbours' counts and shares take in part of that weight.", "The remaining notes are on the crystal's structure and ground state.", "r²SCAN puts the magnetic metals Cr, Fe and Co too low in energy beside many of their compounds, so one that has been made can seem unstable, most of all where that element is among its competing phases.", "r²SCAN can give a metal moments that are too large, or that the real one lacks, and can choose the wrong order."], "structure": {"origin_choice": 2, "cell": {"a": 3.524, "c": 20.503}, "sites": [["Co", "8e", 0, 0.25, 0.29], ["Ni", "8e", 0, 0.25, 0.1246], ["Ni", "8e", 0, 0.25, 0.7914]], "relaxed_in": "r²SCAN", "starting_structure": "a calculated one from the Alexandria database"}, "values": {"filled_shells": {"Co 3d": {"electrons_per_atom": 7.7, "centre_eV": -3.12, "lower_mark_eV": -5.2, "upper_mark_eV": -1.0}, "Ni 3d": {"electrons_per_atom": 8.8, "centre_eV": -2.51, "lower_mark_eV": -4.5, "upper_mark_eV": -1.0}}, "states_at_the_fermi_level_per_eV_per_atom": 0.78, "mean_states_per_eV_per_atom_in_ranges_from_the_fermi_level": {"−1.5 to 0 eV": 1.29, "−0.3 to 0 eV": 0.73, "0 to 0.3 eV": 1.13, "0 to 1.5 eV": 0.89}, "shares_at_the_fermi_level_percent": {"Ni 3d": 49, "Co 3d": 40, "the rest": 11}, "states_at_the_fermi_level_per_eV_per_atom_of_its_element": {"Co 3d": 0.95, "Ni 3d": 0.57}}, "ground_state": {"method": "r²SCAN", "program": "our DFT code", "energy_above_hull_meV_per_atom": 13, "magnetic_order": "ferromagnetic"}, "notes_on_the_results": {"notes": ["Within 1.5 eV of the Fermi level the density of states, per eV and atom and averaged over about 0.1 eV, is highest (3.22) at the lower end of that range. Within 1.5 eV of the Fermi level it is lowest (0.28) at +1.40 eV.", "The remaining notes are on the crystal's structure and ground state.", "Another structure of this formula, one from Alexandria in space group Immm, lies 8 meV per atom below the crystal."]}, "run_times": {"this_property": ["Our DFT code, r²SCAN single point with density of states (12 atoms, 10×10×10 k-mesh, 19×19×19 k-mesh for the density of states, spin-polarised): 2.1 min on 16 vCPUs (AMD EPYC)."]}}